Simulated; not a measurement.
{"formula": "Cu6Au2Zn", "space_group": "C2/m", "property": "optical response and colour of a metal", "method": {"name": "r²SCAN", "program": "dft", "known_error": "In our tests on 21 metals, its reflectance near 633 nm missed the measured one by 4 percentage points in the median, but by 19 to 28 in copper, TiN and AuAl₂, and in an earlier test by 38 in VN."}, "notes": ["The spectrum is that of independent particles, without local fields or spin–orbit coupling. The free electrons' damping isn't calculated, but taken as 0.1 eV. The transitions between bands are smeared by 0.1 eV, and their lifetimes, which would smooth peaks and dips, are left out.", "A reflectance is a flat surface's at normal incidence, and the colour is that of its mirror reflection in daylight. They and ε are means over polarisations. The film is free-standing and has that mean ε, and the sunlight is AM1.5G. The sphere is far smaller than the wavelength, and a value for a range is a mean over photon energy.", "r²SCAN puts the filled d bands of Cu and Au too high, so any transitions from them begin too low, in a true metal by some tenths of an eV.", "The lowest plasmon is taken as the first energy at which ε₁ rises through zero with an ε₂ under 2, or under 5 if that zero is sharp."], "values": {"unscreened_plasma_energy_of_free_electrons_eV": 6.64, "least_unscreened_plasma_energy_over_polarisations_eV": 6.23, "polarisation_of_plasmon_and_onset": "in the direction in which the crystal conducts best", "lowest_plasmon_eV": null, "interband_onset_eV": null, "reflectance_percent": {"450 nm": 59, "550 nm": 65, "633 nm": 74, "650 nm": 76}, "permittivity_at_633_nm": {"ε1": -13, "ε2": 9.9}, "interband_ε2": {"0.5 eV": 102, "0.75 eV": 77, "1 eV": 43, "1.25 eV": 23, "1.5 eV": 13, "2 eV": 9.3, "3 eV": 7.8, "5 eV": 5.1}, "plasmonic_quality_−ε1/ε2_at_633_nm": 1.3, "colour_CIELAB": {"L*": 85, "a*": 4, "b*": 6, "C*": 8}, "sunlight_absorbed_by_an_opaque_piece_percent": 23, "daylight_through_a_10_nm_film_percent": 36, "width_of_hyperbolic_range_eV": 0.0, "absorption_of_a_small_sphere_in_water_um2_per_um3": {"400 to 700 nm": 23, "700 to 1350 nm": 2.2}, "mean_interband_ε2_from_800_to_2500_nm": 48}, "structure": {"cell": {"a": 7.599, "b": 4.971, "c": 6.621, "beta": 103.54}, "sites": [["Cu", "4i", 0.248, 0, 0.4963], ["Cu", "8j", 0.0366, 0.2552, 0.687], ["Au", "4i", 0.3186, 0, 0.9142], ["Zn", "2a", 0, 0, 0]], "relaxed_in": "r²SCAN", "starting_structure": "a calculated one from the Alexandria database"}, "ground_state": {"method": "r²SCAN", "program": "dft", "energy_above_hull_meV_per_atom": 73, "magnetic_order": "none"}, "notes_on_the_results": {"notes": ["The free electrons' plasma energy is 6.64 eV (7.3 at 7° from a, 6.3 along b and 6.2 nearly perpendicular to the ab plane). The plasmon is given for light polarised in the direction in which the crystal conducts best. That polarisation's ε₁ first rises through zero at 8.41 eV, but with an ε₂ of 2.8 that is too damped to count as a plasmon. With such a loss a zero counts only if its width is under a fifth of its energy, and this one's width is more than that energy. That polarisation has no plasmon up to 22 eV.", "For light polarised in the direction in which the crystal conducts best, the ε₂ of the transitions between bands is already over 1 at 0.3 eV, the lowest energy that is looked at, so no onset is given.", "At 633 nm, depending on the polarisation, the reflectance runs from 71 to 78%, a contrast of 8 points by the unrounded values.", "The absorption of a small sphere of it in water has no strong, clear peak between 0.5 and 5 eV, but rises to 91 μm² per μm³ by 5 eV. The sphere's plasmon needs ε₁ near −3.5 and a small ε₂."]}, "run_times": {"this_property": ["r²SCAN single point with independent-particle optics (9 atoms, 576 k-points, 144-point k-mesh for the optics, 123 bands, k·p interpolation between the k-points): 38 s on 16 vCPUs (Intel Xeon)."]}}